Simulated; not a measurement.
{"material": "amorphous SiO₂/largely crystalline HfO₂ with an oxide layer of 75% U and 25% B", "family": "dipole layers between amorphous silica and largely crystalline hafnia", "design": {"dopant": "U", "codopant": "B", "share": 25}, "added_cations_1e14_per_cm2": {"B": 1.81, "U": 5.44}, "method": "Learned potentials made this structure. NEP89 quenched the two films, and PET-MAD relaxed them, and then, with every mass set to 25 u, melted the middle of the stack at 5000 K, held it at 3200 K for 4.5 ps, cooled it to 1400 K in 9 ps and then to 100 K, and relaxed it. r²SCAN at 500 eV (PAW, Γ point, dipole correction) then relaxed it for up to 12 steps, towards 0.12 eV/Å. Atoms tagged 0 stayed where the potentials put them, and those tagged 2 moved as one body. The undoped stacks' and crystalline oxides' values were calculated beforehand in the DFT code, with the same PAW files. A threshold shift is the vacuum step of a blank, which is the same stack with a layer of HfO₂, less this stack's.", "check_against_measurements": "This method missed its check: for six elements, differences between mean shifts were 0.32 V off, where 0.25 was allowed and predicting no change gives 0.44. That supports a large change's direction, and not its size. The other quantities are unchecked. No measured shift was compared for B. No measured shift was compared for U.", "limits": "There is no silicon channel, gate metal or fixed charge, and the layer was put at the interface by hand. The potentials have no explicit long-range electrostatics. PET-MAD's energies favour large dipoles more than r²SCAN's do, so it probably exaggerates differences between layers. The slab's free faces can set its gap. The melt's height is fixed by an assumed volume for each oxide, which the added thickness mostly repeats.", "note": "This is one small glass. Its step scatters from glass to glass by 0.6 to 1.2 V, depending on the layer, so only the mean of many is a prediction. A state's shares are as the DFT code divides it among the atoms, and another division would give other shares.", "zero_of_the_shifts": "The blank only adds HfO₂ to HfO₂, which should shift nothing, yet its vacuum step lies 0.26 ± 0.05 V from that of the stack with no layer, for an unknown cause. So the zero of these shifts is unsure by about that much, and those from the blank were mostly more negative than the measured ones.", "threshold_shift_of_all_cells_V": {"mean": -0.336, "standard_error": 0.064, "cells": 117, "mean_from_the_stack_with_no_layer": -0.076}, "r2SCAN": {"vacuum_step_hafnia_less_silica_eV": -0.758, "slab_gap_eV": 0.811, "highest_filled_state_shares": {"O": 0.95, "Si": 0.0, "Hf": 0.05, "U": 0.0, "B": 0.0}, "lowest_empty_state_shares": {"O": 0.09, "Si": 0.0, "Hf": 0.0, "U": 0.91, "B": 0.0}, "threshold_shift_V": -0.532, "largest_force_left_eV_per_angstrom": 0.096, "dopants": {"B": {"effective_coordination_number": 2.99, "oxygen_bond_angstrom": 1.373, "share_of_its_oxygens_on_Si": 0.33, "share_of_its_oxygens_on_Hf": 0.33}, "U": {"effective_coordination_number": 5.5, "oxygen_bond_angstrom": 2.069, "share_of_its_oxygens_on_Si": 0.3, "share_of_its_oxygens_on_Hf": 0.37}}, "Si_O_Si_bridges": 41, "oxygens_on_one_Si": 14, "O_O_bonds": 0}, "structure_from_the_learned_potentials": {"cell_angstrom": [10.5, 10.5, 30.0], "elements": "O Si O Si O O O Si Si Si Si O O O O O O O Si O O O O O O O O Si Si O O O Si Si Si Si O O O O O Si O Si Si O O Si O O O Si Si Si O O Si O O O O O O O O O O Si Si O O Si O O O Hf Hf O O O O Hf Hf O O Hf O O O Hf Hf O Hf O O O O O O Hf Hf Hf O Hf Hf O O O O O O O O O Hf Hf Hf O O O O Hf Hf O O O Hf O O Hf O Hf Hf O Hf O O O O Hf O O O O O O U O O U B O O O O O O B O U U O U O O U O O O O O O O", "tags": "00011100100010000111001100100010110000110000111000011111110011111011111012211122112222122111112111222211121111111112222122222211112121212212222211111111111111111111111111111", "positions_angstrom": [[5.39, 8.342, 5.723], [2.246, 3.444, 5.807], [2.34, 6.485, 7.791], [2.499, 8.017, 11.56], [8.768, 5.062, 10.65], [5.646, 8.496, 12.836], [1.194, 2.421, 5.09], [0.856, 8.887, 6.306], [8.931, 4.026, 9.407], [4.861, 2.137, 6.422], [2.404, 6.354, 6.162], [0.125, 1.775, 7.415], [9.802, 9.331, 10.121], [1.341, 10.381, 5.868], [5.27, 7.155, 8.039], [6.27, 3.005, 6.434], [5.158, 4.375, 8.282], [3.598, 3.631, 10.095], [2.795, 9.009, 14.168], [5.092, 3.025, 13.734], [3.773, 2.955, 5.515], [7.704, 4.504, 8.318], [8.411, 1.836, 20.243], [10.14, 9.628, 14.084], [3.962, 6.274, 5.794], [1.108, 8.76, 7.903], [2.534, 8.127, 9.937], [6.443, 4.4, 7.286], [5.823, 9.786, 6.337], [7.312, 9.922, 5.748], [7.526, 0.2, 10.249], [1.628, 7.661, 5.567], [5.075, 1.776, 12.708], [7.205, 1.761, 10.531], [0.986, 2.712, 8.395], [5.941, 8.342, 8.894], [6.418, 5.698, 6.294], [5.719, 9.681, 7.966], [2.896, 9.242, 12.548], [0.893, 7.844, 11.856], [4.353, 1.982, 7.973], [0.433, 1.247, 5.911], [5.031, 0.62, 5.864], [8.786, 10.09, 6.301], [10.169, 7.887, 10.773], [5.29, 8.237, 10.35], [6.69, 4.548, 15.454], [1.553, 7.498, 8.805], [9.752, 8.802, 6.038], [9.444, 0.815, 5.449], [1.853, 4.984, 5.472], [0.57, 0.327, 14.67], [2.581, 2.658, 10.917], [5.253, 3.872, 15.115], [0.478, 1.638, 13.723], [2.105, 10.325, 14.797], [5.224, 7.395, 11.745], [3.692, 1.802, 11.799], [0.121, 3.906, 9.042], [8.699, 10.322, 7.916], [7.559, 8.307, 9.112], [6.019, 2.402, 9.692], [6.234, 6.138, 11.877], [0.224, 6.929, 9.554], [1.729, 1.956, 9.67], [2.088, 3.343, 7.406], [1.507, 3.433, 11.83], [8.415, 9.68, 9.357], [4.715, 3.086, 9.086], [8.542, 2.571, 10.058], [3.66, 6.912, 11.916], [5.295, 6.881, 6.437], [4.568, 4.294, 18.95], [7.729, 0.506, 24.906], [7.401, 9.256, 23.093], [10.31, 7.274, 17.816], [4.822, 9.225, 20.821], [3.244, 5.874, 20.388], [10.17, 0.511, 24.855], [4.872, 9.262, 22.897], [7.881, 3.622, 17.79], [10.302, 2.382, 20.691], [1.039, 4.006, 23.382], [2.478, 4.005, 24.908], [4.919, 7.51, 24.855], [8.875, 5.756, 24.482], [1.943, 4.302, 14.451], [7.729, 4.006, 24.91], [2.152, 2.256, 23.094], [7.297, 3.542, 19.819], [7.26, 0.25, 19.571], [6.04, 0.255, 21.227], [5.153, 5.666, 20.617], [9.722, 8.548, 16.312], [2.479, 0.505, 24.908], [5.064, 0.28, 13.347], [2.492, 4.465, 17.262], [0.622, 0.572, 21.143], [7.401, 2.257, 23.095], [3.624, 5.755, 24.483], [3.624, 9.254, 24.482], [6.289, 4.007, 23.383], [1.04, 4.043, 21.083], [10.254, 5.84, 20.685], [6.996, 5.519, 17.246], [2.151, 9.256, 23.093], [2.732, 2.451, 19.222], [2.969, 9.323, 20.121], [6.064, 4.012, 21.311], [9.472, 7.396, 19.665], [8.678, 6.319, 17.285], [6.079, 1.943, 19.069], [0.453, 6.302, 16.032], [3.116, 9.762, 17.818], [4.398, 2.517, 18.2], [1.038, 0.506, 23.382], [8.875, 2.256, 24.483], [10.17, 4.011, 24.852], [10.124, 2.263, 22.898], [4.779, 2.899, 16.311], [7.73, 7.506, 24.907], [1.039, 7.506, 23.38], [8.874, 9.256, 24.482], [2.479, 7.504, 24.906], [10.123, 9.265, 22.896], [10.122, 5.765, 22.896], [2.376, 4.448, 19.311], [1.826, 7.687, 14.381], [8.618, 9.67, 20.401], [10.223, 7.626, 14.573], [2.151, 5.755, 23.093], [10.449, 9.164, 20.671], [6.288, 7.506, 23.382], [0.84, 7.472, 21.36], [6.288, 0.505, 23.381], [5.365, 6.878, 17.371], [7.402, 5.755, 23.096], [10.17, 7.511, 24.853], [0.091, 0.826, 16.158], [3.624, 2.255, 24.484], [4.874, 2.262, 22.899], [4.919, 4.01, 24.855], [4.92, 0.508, 24.854], [4.872, 5.765, 22.898], [2.795, 7.258, 17.075], [0.002, 2.585, 18.651], [9.382, 2.311, 17.003], [8.854, 3.723, 13.007], [7.18, 9.87, 13.877], [8.242, 5.757, 12.535], [5.935, 9.719, 13.327], [5.615, 10.458, 16.518], [7.047, 8.411, 16.282], [8.134, 1.436, 15.404], [5.78, 7.516, 21.198], [8.289, 6.89, 14.147], [0.73, 5.678, 18.915], [2.348, 9.37, 18.892], [0.997, 9.011, 18.818], [2.496, 5.85, 15.797], [4.837, 8.742, 17.017], [4.114, 8.615, 15.015], [7.824, 10.062, 15.81], [6.568, 1.875, 12.015], [4.308, 5.225, 15.067], [0.283, 3.695, 13.567], [8.866, 7.506, 11.615], [9.006, 4.232, 20.661], [8.311, 0.444, 17.737], [10.325, 5.748, 13.286], [6.785, 5.489, 19.287], [10.022, 3.595, 15.657], [5.762, 9.341, 19.006]]}, "structure_after_r2SCAN": {"cell_angstrom": [10.5, 10.5, 30.0], "elements": "O Si O Si O O O Si Si Si Si O O O O O O O Si O O O O O O O O Si Si O O O Si Si Si Si O O O O O Si O Si Si O O Si O O O Si Si Si O O Si O O O O O O O O O O Si Si O O Si O O O Hf Hf O O O O Hf Hf O O Hf O O O Hf Hf O Hf O O O O O O Hf Hf Hf O Hf Hf O O O O O O O O O Hf Hf Hf O O O O Hf Hf O O O Hf O O Hf O Hf Hf O Hf O O O O Hf O O O O O O U O O U B O O O O O O B O U U O U O O U O O O O O O O", "tags": "00011100100010000111001100100010110000110000111000011111110011111011111012211122112222122111112111222211121111111112222122222211112121212212222211111111111111111111111111111", "positions_angstrom": [[5.39, 8.342, 5.723], [2.246, 3.444, 5.807], [2.34, 6.485, 7.791], [2.501, 7.871, 11.569], [8.804, 5.029, 10.639], [5.662, 8.252, 12.891], [1.194, 2.421, 5.09], [0.856, 8.887, 6.306], [8.931, 3.993, 9.38], [4.861, 2.137, 6.422], [2.404, 6.354, 6.162], [0.125, 1.775, 7.415], [9.783, 9.275, 10.164], [1.341, 10.381, 5.868], [5.27, 7.155, 8.039], [6.27, 3.005, 6.434], [5.158, 4.375, 8.282], [3.565, 3.575, 10.12], [2.722, 8.729, 14.278], [5.0, 2.72, 13.792], [3.773, 2.955, 5.515], [7.704, 4.504, 8.318], [8.33, 1.238, 20.368], [10.015, 9.329, 14.345], [3.962, 6.274, 5.794], [1.108, 8.76, 7.903], [2.524, 8.105, 9.959], [6.443, 4.4, 7.286], [5.823, 9.786, 6.337], [7.312, 9.922, 5.748], [7.527, 0.178, 10.225], [1.628, 7.661, 5.567], [5.04, 1.577, 12.66], [7.188, 1.73, 10.518], [0.986, 2.712, 8.395], [5.941, 8.342, 8.894], [6.418, 5.698, 6.294], [5.719, 9.681, 7.966], [2.876, 8.996, 12.671], [0.898, 7.688, 11.851], [4.353, 1.982, 7.973], [0.433, 1.247, 5.911], [5.031, 0.62, 5.864], [8.786, 10.09, 6.301], [10.171, 7.82, 10.781], [5.318, 8.217, 10.369], [6.508, 4.011, 15.742], [1.553, 7.498, 8.805], [9.752, 8.802, 6.038], [9.444, 0.815, 5.449], [1.853, 4.984, 5.472], [0.496, 0.055, 14.789], [2.557, 2.558, 10.917], [5.09, 3.415, 15.251], [0.36, 1.299, 13.766], [2.028, 10.053, 14.878], [5.239, 7.27, 11.695], [3.677, 1.662, 11.734], [0.121, 3.906, 9.042], [8.699, 10.322, 7.916], [7.562, 8.288, 9.097], [6.016, 2.423, 9.7], [6.267, 6.01, 11.769], [0.212, 6.91, 9.523], [1.701, 1.916, 9.65], [2.088, 3.343, 7.406], [1.457, 3.213, 11.905], [8.426, 9.655, 9.351], [4.701, 3.085, 9.092], [8.527, 2.553, 10.053], [3.68, 6.758, 11.828], [5.295, 6.881, 6.437], [4.466, 3.732, 18.933], [7.614, -0.113, 25.045], [7.286, 8.637, 23.232], [10.114, 6.742, 18.02], [4.71, 8.623, 20.979], [3.099, 5.223, 20.484], [10.055, -0.108, 24.994], [4.758, 8.643, 23.035], [7.866, 3.131, 17.974], [10.193, 1.784, 20.871], [0.924, 3.387, 23.52], [2.363, 3.386, 25.047], [4.805, 6.892, 24.994], [8.76, 5.137, 24.62], [1.814, 3.939, 14.516], [7.614, 3.387, 25.049], [2.037, 1.637, 23.232], [7.216, 2.962, 20.013], [7.143, -0.308, 19.7], [5.958, -0.361, 21.35], [5.002, 5.046, 20.769], [9.507, 8.125, 16.528], [2.364, -0.114, 25.046], [5.023, 0.046, 13.186], [2.33, 4.159, 17.278], [0.52, -0.033, 21.277], [7.286, 1.638, 23.233], [3.509, 5.136, 24.621], [3.51, 8.635, 24.62], [6.174, 3.388, 23.522], [0.952, 3.433, 21.166], [10.166, 5.228, 20.847], [6.833, 5.019, 17.48], [2.036, 8.637, 23.232], [2.631, 1.899, 19.149], [2.863, 8.713, 20.256], [5.916, 3.383, 21.438], [9.325, 6.777, 19.862], [8.51, 5.836, 17.364], [6.018, 1.411, 19.18], [0.409, 5.987, 16.178], [3.0, 9.276, 17.981], [4.343, 1.92, 18.234], [0.923, -0.113, 23.521], [8.76, 1.638, 24.622], [10.055, 3.392, 24.991], [10.009, 1.644, 23.036], [4.492, 2.376, 16.322], [7.615, 6.887, 25.046], [0.924, 6.887, 23.518], [8.76, 8.637, 24.621], [2.364, 6.886, 25.044], [10.008, 8.646, 23.035], [10.008, 5.146, 23.035], [2.241, 3.873, 19.333], [1.721, 7.426, 14.487], [8.533, 9.087, 20.438], [10.124, 7.324, 14.778], [2.036, 5.136, 23.232], [10.335, 8.565, 20.848], [6.174, 6.887, 23.52], [0.738, 6.857, 21.491], [6.173, -0.114, 23.52], [5.368, 6.477, 17.614], [7.287, 5.136, 23.234], [10.055, 6.892, 24.991], [0.135, 0.559, 16.312], [3.509, 1.636, 24.622], [4.759, 1.643, 23.038], [4.804, 3.391, 24.993], [4.805, -0.111, 24.992], [4.758, 5.146, 23.037], [2.903, 6.859, 17.127], [-0.079, 2.125, 18.781], [9.332, 1.931, 17.137], [8.787, 3.545, 12.952], [7.028, 9.711, 14.073], [8.238, 5.639, 12.507], [5.877, 9.501, 13.356], [5.638, 10.096, 16.779], [6.801, 7.999, 16.228], [8.131, 1.109, 15.624], [5.624, 6.903, 21.306], [8.194, 6.716, 14.148], [0.57, 5.118, 19.01], [2.232, 8.81, 19.042], [0.89, 8.423, 18.96], [2.425, 5.501, 15.836], [4.742, 8.318, 17.163], [4.051, 8.366, 15.12], [7.732, 9.65, 15.978], [6.531, 1.777, 11.998], [4.22, 4.829, 15.158], [0.161, 3.375, 13.621], [8.888, 7.404, 11.655], [8.908, 3.618, 20.88], [8.252, -0.05, 17.836], [10.235, 5.54, 13.359], [6.681, 4.901, 19.494], [9.927, 3.218, 15.623], [5.619, 8.803, 19.129]]}, "run_times": ["melt and quench of 2 cells with the learned potential PET-MAD, 64 runs (173 atoms): 2,401 to 6,276 s each on 4 vCPUs (AMD EPYC, Intel Xeon).", "r²SCAN relaxation, 126 runs (173 atoms): 574 to 7,458 s each on 16 vCPUs (AMD EPYC, Intel Xeon).", "HSE06 single point, 4 runs (173 atoms): 693 to 2,666 s each on 16 vCPUs (AMD EPYC, Intel Xeon)."]}